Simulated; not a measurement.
{"formula": "Sr2ZnHfS5", "space_group": "Cmc2_1", "property": "large polarons", "method": {"name": "r²SCAN, by Fröhlich's model and Feynman's solution of it, from the band masses, the Born charges and the vibrations at Γ", "program": "dft", "known_error": "In our tests on six simple semiconductors and halides, the electrons' coupling lay within 20% of the value that follows from measurements in five (listed by Devreese, arXiv:cond-mat/0004497) and was half of it in CuCl (whose measured phonon we took from memory), and holes, edges of d or f bands and compounds of Pb, Bi or Po weren't tested."}, "notes": ["Spin–orbit coupling is left out. Where an edge is made of the levels of Hf, other than s levels, it can change that carrier's mass severalfold, and the other values change with the mass.", "Masses are in electron masses, at the polar phonons' energy from each band edge, and α is the Fröhlich coupling. The model leaves out short-range forces, which can trap a carrier whatever its α.", "Here k is in the reciprocal vectors of the cell that is given.", "The remaining notes are on the crystal's structure and ground state.", "The gap in r²SCAN is typically 20 to 30% too narrow, by our tests."], "caution": "Some of these results are doubtful; see the notes after them.", "structure": {"cell": {"a": 3.875, "b": 17.241, "c": 12.283}, "sites": [["Sr", "4a", 0, 0.1078, 0], ["Sr", "4a", 0, 0.1255, 0.3705], ["Zn", "4a", 0, 0.4447, 0.237], ["Hf", "4a", 0, 0.2109, 0.6643], ["S", "4a", 0, 0.0612, 0.6338], ["S", "4a", 0, 0.2845, 0.0247], ["S", "4a", 0, 0.3037, 0.3048], ["S", "4a", 0, 0.3539, 0.6794], ["S", "4a", 0, 0.4999, 0.4023]], "relaxed_in": "r²SCAN", "starting_structure": "a calculated one from the Alexandria database"}, "values": {"electron_frohlich_coupling": 2.27, "electron_polaron_binding_meV": 68, "electron_polaron_mass_m_e": 0.96, "hole_frohlich_coupling": 2.61, "hole_polaron_binding_meV": 79, "hole_polaron_mass_m_e": 1.5, "mean_longitudinal_polar_phonon_meV": 29}, "ground_state": {"method": "r²SCAN", "program": "dft", "energy_above_hull_meV_per_atom": 24, "magnetic_order": "none"}, "notes_on_the_results": {"notes": ["ε∞ is 5.73 and ε₀ is 21.6, and 1/ε∞ − 1/ε₀, as a mean over directions, is 0.126. The longitudinal polar modes that screen most lie between 11 and 43 meV. One mean stands for them only roughly.", "Electrons, at the zone-boundary point k = (0, 1, 0): the conductivity mass is 0.50, and α uses ⟨√m⟩² = 0.67. Summed over the polar modes, α is 2.27, and with a mean phonon of 29 meV the length √(ħ/2mω) is 14.1 Å. The polaron is bound by 67.8 meV, and its mass is 0.96. With the band's anisotropy, the coupling is taken to add to the polaron's mass as α = 3.07 would in a round band. By direction and band, the masses run from about 0.22 to 2.8 or more, so one mass stands for them only roughly.", "Holes, at Γ: the conductivity mass is 0.76, and α uses ⟨√m⟩² = 0.87. Summed over the polar modes, α is 2.61, and with a mean phonon of 29 meV the length √(ħ/2mω) is 12.2 Å. The polaron is bound by 79.3 meV, and its mass is 1.5. With the band's anisotropy, the coupling is taken to add to the polaron's mass as α = 3.27 would in a round band. By direction and band, the masses run from about 0.34 to 1.5 or more, so one mass stands for them only roughly.", "With so narrow a calculated gap, ε∞ and a light band's mass can be far off, and the polarons' values with them."]}, "run_times": {"this_property": ["r²SCAN DFPT Γ-point phonons, permittivity and Born charges with their ground state (18 atoms, 81 k-points, further k-points of its own for the field's response): 3.5 min on 16 vCPUs (Intel Xeon).", "r²SCAN single point with band energies, 2 runs (18 atoms, 24 k-points, bands at 56 k-points): 11 to 33 s each on 16 vCPUs.", "Together these used 67 vCPU-minutes."]}}